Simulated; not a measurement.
{"formula": "CrWO4", "space_group": "Cmmm", "property": "magnetocrystalline anisotropy and orbital moments", "method": {"name": "r²SCAN with spin–orbit coupling, by second variation with a local stand-in for r²SCAN's exchange–correlation kernel in the spins' response", "program": "dft", "known_error": "On insulators with first-row d³ or high-spin d⁵ ions in our tests, it missed the measured anisotropy by up to 0.35 meV per magnetic atom."}, "notes": ["The finest k-mesh has 5,488 points, with 48 empty bands and a smearing of 0.1 eV.", "An element's sites are numbered as they come in the structure.", "The remaining notes are on the crystal's structure and ground state.", "The gap in r²SCAN+U may be too narrow, but a U on Mo or W can also open a gap in a crystal that is really a metal.", "The magnetic orders were compared without spin–orbit coupling, which is strong on W, and can change which is lowest.", "r²SCAN+U can choose the wrong magnetic order, or give one to a crystal that really has none."], "caution": "Some of these results are doubtful; see the notes after them.", "structure": {"cell": {"a": 6.367, "b": 6.479, "c": 3.108}, "sites": [["Cr", "2a", 0, 0, 0], ["W", "2c", 0.5, 0, 0.5], ["O", "4h", 0.1997, 0, 0.5], ["O", "4i", 0, 0.305, 0]], "relaxed_in": "r²SCAN+U (U = 1 eV on Cr and 3 eV on W)", "starting_structure": "a calculated one from the Materials Project"}, "values": {"anisotropy_constant_MJ_per_m3": null}, "ground_state": {"method": "r²SCAN+U", "program": "dft", "energy_above_hull_meV_per_atom": 0, "magnetic_order": "ferromagnetic"}, "notes_on_the_results": {"notes": ["None of the figures below is given as a value, since r²SCAN loses the gap that the crystal has in its ground state.", "Spin–orbit coupling is added to the collinear state by second variation. In r²SCAN the spin moments within atomic spheres are Cr 2.49, W 0.46 μB. This calculation leaves out the U, so its moments and gap differ from the ground state's. The net spin moment gives μ₀M = 0.73 T. The magnetic atoms are taken to be those of Cr and W.", "The easiest direction comes out as b. Spins along a cost 0.47 meV per magnetic atom more, and along c, the hardest, 0.90. The barrier between the first two is K = 2.33 MJ/m³, to within about 0.05 from the k-points and their smearing.", "Orbital moments within atomic spheres, in second variation, with the spins along b and then along a, and positive where parallel to the atom's spin: Cr −0.037 and −0.017; W −0.105 and −0.153; O2 −0.009 and 0.010 μB.", "The remaining notes are on the crystal's structure and ground state.", "Two compounds that might be among its lowest competing phases, W₈O₂₁ (from the Materials Project, space group Pbam, with 116 atoms in its primitive cell) and W₂₅O₇₃ (from the Materials Project, space group P2/c, with 196 atoms in its primitive cell), went uncalculated, so the energy above the hull may be too low.", "An estimate puts this formula's other structure higher. It rests on a stored DFT result in the DFT code's r²SCAN+U.", "A U works against bonds between atoms of Mo or W, and favours moments in their place: in our tests with r²SCAN, it removed the pairs of MoO₂'s measured structure, and took the real La₂Mo₂O₇ from 9 to 67 meV per atom above the hull. Here such atoms have moments and lie near enough to bond, so those moments, the structure and any gap may be false, and the crystal may seem more stable than it is."]}, "run_times": {"this_property": ["r²SCAN single point with force-theorem magnetic anisotropy, 2 runs (6 atoms, spin-polarised): 17 s (216 k-points) and 55 s (686 k-points) on 4 vCPUs (AMD EPYC).", "r²SCAN single point with force-theorem magnetic anisotropy (6 atoms, 686 k-points, 5,488-point k-mesh for the non-self-consistent bands, spin-polarised): 50 s on 16 vCPUs (AMD EPYC).", "pymatgen, Ewald sums of magnetic dipoles: 2 s on 4 vCPUs (AMD EPYC).", "Together these used 18 vCPU-minutes."]}}